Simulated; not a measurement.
{"formula": "Hf2N", "space_group": "I4_1/amd", "property": "relaxed structure and formation energy", "method": {"name": "r²SCAN", "program": "dft", "known_error": "On compounds other than oxides and halides in our tests, it missed measured formation enthalpies by 0.06 eV per atom and volumes by 1.6% on average. Its competing phases and elements may have used one too. Put on one zero, their energies agreed within 0.13 meV per atom in nine of ten, but about one magnetic run in fifty ended in another state."}, "notes": ["A learned potential took the relaxation's first steps, and DFT finished it. No distortion of lower symmetry was looked for, except any that an order of spins or orbitals brings, so the crystal may be unstable against one.", "The values with spin–orbit coupling rest on a further run, with no atom moved. All the others leave it out.", "The hull is built from a list of measured and predicted phases of these elements, in the same method. Most of those were relaxed by a learned potential and then loosely by DFT, which in a few left the potential's cell as it was.", "In our tests the cohesive energies of 22 transition metals missed by 0.4 eV per atom on average, and a compound carries its elements' errors in proportion.", "The states at the Fermi level are averaged over about 0.1 eV.", "The formation energy is relative to hcp Hf and N₂ molecules."], "values": {"formation_energy_eV_per_atom": -1.321, "energy_above_hull_meV_per_atom": 40, "cohesive_energy_eV_per_atom": 7.16, "band_gap_eV": 0.0, "states_at_fermi_level_per_eV_per_atom": 0.43, "unenhanced_sommerfeld_coefficient_mJ_per_K2_per_mol_of_atoms": 1.02, "density_g_per_cm3": 13.21, "volume_Å3_per_atom": 15.54, "magnetic_order": "none", "formation_energy_with_spin_orbit_eV_per_atom": -1.321, "band_gap_with_spin_orbit_eV": 0.0, "states_at_fermi_level_with_spin_orbit_per_eV_per_atom": 0.44, "dimensions_of_bonding": 3, "is_polar": false, "nearest_neighbours_Å": {"Hf–N": 2.22}, "neighbours": {"Hf": "3 N (1 at 2.22 and 2 at 2.23 Å) and 12 Hf at 3.05 to 3.43 Å", "N": "6 Hf (2 at 2.22 and 4 at 2.23 Å) [NHf₆ octahedron, angles 87 to 93°]"}, "lowest_mixture_of_other_formulas": [{"formula": "Hf3N2", "space_group": "R-3m", "share_of_atoms": 0.556, "formation_energy_eV_per_atom": -1.608, "structure_is_from": "the Materials Project"}, {"formula": "Hf3N", "space_group": "P6_322", "share_of_atoms": 0.444, "formation_energy_eV_per_atom": -1.051, "structure_is_from": "Alexandria"}], "energy_above_that_mixture_meV_per_atom": 40}, "structure": {"origin_choice": 2, "cell": {"a": 4.457, "c": 9.388}, "sites": [["Hf", "8e", 0, 0.25, 0.111], ["N", "4a", 0, 0.75, 0.125]], "relaxed_in": "r²SCAN", "before_relaxation": {"source": "a calculated one from the Alexandria database", "space_group": "I4_1/amd", "origin_choice": 2, "cell": {"a": 4.476, "c": 9.403}, "sites": [["Hf", "8e", 0, 0.25, 0.1106], ["N", "4a", 0, 0.75, 0.125]]}}, "notes_on_the_results": {"notes": ["Through its 3 N, Hf shares edges with 2 Hf, and corners with 11 Hf (Hf–N–Hf 90 to 180°).", "Another structure of this formula, one from OQMD in space group Pnnm, lies 34 meV per atom below the crystal. That structure has a formation energy of −1.355 eV per atom and 15.3 Å³ per atom, and is listed with 6 atoms in its primitive cell. On its own mesh of k-points, that structure's gap is zero in r²SCAN.", "The relaxed crystal is itself among the listed phases, one built by analogy with a form of Ti₂N.", "No lower state came from starting with parallel spins."]}, "run_times": {"relaxation_and_ground_state": ["The learned potential PET-MAD, first guess at the structure, which DFT may not use (6 atoms): 11 s on 4 vCPUs (AMD EPYC).", "r²SCAN single point, 5 runs (6 atoms): from 9 s (400 k-points, light settings) to 14 s (972 k-points) on 4 vCPUs (AMD EPYC), summing to 54 s.", "r²SCAN relaxation (6 atoms, 400 k-points, 5 steps): 13 s on 4 vCPUs (AMD EPYC).", "r²SCAN single point with band energies (6 atoms, 600 k-points, bands at 210 k-points): 21 s on 4 vCPUs (AMD EPYC).", "r²SCAN single point with density of states (6 atoms, 243 k-points, 1,944-point k-mesh for the density of states): 13 s on 4 vCPUs (AMD EPYC).", "r²SCAN+SOC single point with density of states (6 atoms, 243 k-points, 1,944-point k-mesh for the density of states): 15 s on 16 vCPUs (AMD EPYC).", "Together these used 11 vCPU-minutes."]}}